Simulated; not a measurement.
{"property": "migration barrier of a dopant or an impurity", "host": "ZnO", "host_structure": "wurtzite", "guest": "V", "defect": "interstitial V", "charge": 2, "unpaired_electrons": 3, "choice_of_charge": "A rough first look in r²SCAN tried the charges +5, +4, +3 and +2. This one was taken as the lowest of those over part of the gap. It needn't be the stable one at a given Fermi level.", "definition": "The highest point of the lowest path that was found on which the guest can travel without end in at least one direction, counted from the defect's lowest form (a form is a relaxed local minimum), at a fixed charge and spin. As for diffusion in equilibrium, the path needn't pass through that form, though a guest that starts there has to get out of it first. The guest may take a host atom's site while that atom stays beside it (within 3.3 Å for the lowest form, unless the path has a lower one, and about 4.7 Å on the way, or 0.3 Å more in the larger cell). It leaves out the energy to form the defect, and any trapping at others.", "method": "Plane-wave PAW DFT in our DFT code, on the host's r²SCAN lattice, with the supercell fixed and all atoms free. Forms were relaxed from many starts and joined by climbing-image elastic bands, in r²SCAN at 420 eV, in 96 sites with one mean-value k-point. The search then went on from its low forms and hops in 300 sites with one mean-value k-point. In all it took 254 relaxations and 193 bands in r²SCAN. r²SCAN's barrier is from single points on the deciding structures, at 520 eV with 2×2×2 k-points. HSE06's adds to each of those the change from r²SCAN to HSE06 in the 96-site cell, where both relaxed the forms and the bands. HSE06 had no search of its own. The number of unpaired electrons was held, and a path on which it changes could be lower. A charged cell has a uniform background, and no correction, which would nearly cancel in a barrier. There is no zero-point, thermal, spin–orbit or added dispersion term.", "known_errors": "Against measured barriers of interstitials, r²SCAN missed 13 in covalent semiconductors, mostly silicon, by 0.11 eV on average (at worst 0.75 too low); 5 of H, Li and He in TiO₂, SnO₂ and In₂O₃ by 0.42 eV on average (at worst 1.15 too low); and 10 loosely measured ones, most in nitrides, by 0.43 eV on average (at worst 1.15 too low). HSE06 did about as well. None was of a halogen or in HfO₂, ZrO₂ or Al₂O₃, and a measured barrier can include trapping or be along a harder direction. The search can miss a lower form or path. A second one, with other random starts and twice the effort, moved 3 of 97 barriers by over 0.1 eV. VASP, on the same structures, came within 0.02 eV of 18 r²SCAN barriers of closed-shell defects in hosts with a gap, on average, and 0.11 at worst.", "doubts": ["Some of these results are doubtful; see the notes after them."], "migration_barrier_eV": {"r2SCAN": 1.04, "HSE06": 1.11}, "r2SCAN_barrier_is_for_travel": "within the (0 0 1) plane", "directions": {"about": "These are r²SCAN's as relaxed, and those by extent count from form A. Directions and planes are in the conventional cell, and stand for their equivalents, which together may span more dimensions than one path does. All but the lowest had a lighter search, and so are upper bounds.", "r2SCAN_barriers_by_extent_of_travel_eV": {"within the (0 0 1) plane": 1.07, "in all three dimensions": 1.26}}, "path": {"about": "Structures and energies here are r²SCAN's as relaxed, before the final single points, and energies count from form A. A letter stands for all of a form's copies by symmetry, and a hop may be taken either way. Up to five of the lowest forms are listed, with those on the path. Other atoms than those named may lie well off their sites.", "forms": {"A": {"r2SCAN_energy_eV": 0.0, "is": "V on a site of Zn, with a displaced Zn atom 2.8 Å from it. Nearest to the guest are 4 O at 1.88 to 1.96 Å."}, "B": {"r2SCAN_energy_eV": 0.03, "is": "V on a site of Zn, with a displaced Zn atom 3.0 Å from it. Nearest to the guest are 4 O at 1.88 to 1.95 Å."}, "C": {"r2SCAN_energy_eV": 0.07, "is": "V between the sites. Nearest to the guest are 6 O at 2.11 to 2.20 Å and 3 Zn at 2.42 to 2.43 Å."}, "D": {"r2SCAN_energy_eV": 0.11, "is": "V between the sites. Nearest to the guest are 6 O at 2.04 to 2.29 Å and 3 Zn at 2.46 to 2.51 Å."}, "E": {"r2SCAN_energy_eV": 0.29, "is": "V 0.6 Å from a site of Zn, with a displaced Zn atom 2.6 Å from it. Nearest to the guest are 3 O at 1.86 to 1.91 Å and 1 O at 2.12 Å."}}, "hops": [{"hop": 1, "between": ["C", "A"], "largest_moves": "Zn by 2.3 Å and V by 1.9 Å", "r2SCAN_energies_along_it_eV": [0.07, 0.12, 0.66, 1.07, 0.89, 0.16, 0.0], "is_the_highest": true, "its_moments_or_occupations_change_on_the_way": true}, {"hop": 2, "between": ["A", "B"], "largest_moves": "Zn by 0.8 Å, Zn by 0.8 Å and Zn by 0.7 Å", "r2SCAN_energies_along_it_eV": [0.0, 0.09, 0.13, 0.08, 0.03]}], "a_sequence_of_hops_that_repeats": [1, 1, 2, 2], "at_the_highest_saddle": "Nearest to the guest are 3 O at 1.89 to 1.99 Å."}, "other_spins_with_energies_over_this_lowest_form": [{"unpaired_electrons": 1, "lowest_form_eV": {"r2SCAN": 0.01}, "top_of_its_path_eV": {"r2SCAN": 1.1}}], "r2SCAN_as_relaxed_by_sites_in_the_supercell_eV": {"96": 1.03, "300": 1.07, "96, for the larger cell's form and saddle": 0.94}, "structures": {"about": "The cells are the host's r²SCAN ones. The atoms are those within 4.5 Å of the guest, in Å from it, as r²SCAN relaxed them. The saddle needn't lie beside the lowest form.", "space_group": "P6_3mc (186)", "conventional_cell_ang": [[3.235, 0.0, 0.0], [-1.618, 2.802, 0.0], [0.0, 0.0, 5.211]], "supercell_ang": [[0.0, 0.0, -15.634], [8.088, -14.008, 0.0], [-8.088, -14.008, 0.0]], "lowest_form": ["V 0.00 0.00 0.00", "O 0.02 0.10 1.88", "O 0.03 -1.72 -0.76", "O 1.51 1.06 -0.56", "O -1.42 1.06 -0.84", "Zn 0.42 1.90 -1.94", "Zn 0.03 -1.83 2.53", "Zn -1.63 -2.73 -0.16", "Zn -1.63 1.07 2.53", "Zn 1.70 -2.73 -0.16", "Zn 1.69 1.05 2.54", "Zn -3.22 0.12 -0.18", "Zn 0.04 -1.72 -2.79", "Zn 3.28 0.12 -0.17", "O 0.04 0.24 -3.33", "Zn -1.63 2.98 -0.11", "Zn 1.75 3.05 0.05", "Zn -1.78 1.04 -2.91", "O -1.58 -2.67 1.80", "O 1.64 -2.67 1.81", "O -3.17 0.13 1.77", "O -3.18 -1.73 -0.81", "O 3.25 0.13 1.80", "O 3.25 -1.73 -0.81", "O -1.57 2.91 1.82", "O 0.07 3.72 -0.91", "O 1.64 2.93 1.94", "Zn 1.86 0.95 -3.73", "Zn -3.21 -1.75 2.43", "Zn 3.28 -1.75 2.45"], "highest_saddle": ["V 0.00 0.00 0.00", "O -0.74 -0.41 1.68", "O 0.88 -1.34 -1.02", "O -0.76 1.49 -1.08", "Zn -2.01 0.12 -1.59", "Zn 2.63 -0.44 -0.44", "Zn 0.98 2.53 -0.42", "O 2.40 -0.45 1.53", "Zn 0.89 -1.46 2.33", "O 0.80 2.33 1.53", "Zn -0.81 1.51 2.34", "O 2.46 1.42 -1.07", "Zn 0.80 -3.25 -0.42", "Zn 0.75 -1.36 -3.03", "O -2.77 -1.54 -1.27", "Zn -2.44 2.51 -0.33", "Zn -2.41 -1.40 2.18", "Zn 2.45 1.42 2.20", "O -0.96 -0.40 -3.50", "O 0.81 -3.24 1.56", "O -2.41 2.36 1.60", "Zn -0.73 1.58 -3.30", "Zn -2.43 -3.29 -0.45", "Zn 2.49 1.42 -3.06", "O -3.84 1.30 -1.11", "O -2.41 -3.23 1.52", "Zn -4.26 -0.56 -0.34", "O -4.04 -0.46 1.57", "O 2.38 -0.45 -3.64", "O -0.80 -4.18 -1.07", "O 4.12 -1.41 -1.10"]}, "notes_on_the_results": {"doubts": ["In r²SCAN a form with the displaced host atom further from the guest, or the host further rearranged, lies up to 0.2 eV below the lowest compact form. It isn't the zero here, so the barrier may be too low by that much, or the defect may break up before it travels.", "At the lowest form or the saddle a carrier is only weakly bound, and spreads over much of the supercell."]}, "warnings_in_any_run_including_those_set_aside": {"cutoff_below_recommended": "The cutoff of 420 eV is below the recommended 500 eV.", "changed_orbitals": "An atom's p, d or f electrons moved to other orbitals or atoms between two SCF runs.", "neb_end_point": "The first end point is at least 0.032 eV higher than another geometry on the same side of the energy maximum, so the barrier from this end point is underestimated.", "changed_spin": "The magnetic moment of an atom or the cell changed by 0.1 Bohr magnetons between two SCF runs.", "neb_electronic_states": "The barrier may be based on energies from two different electronic states.", "barrier_in_doubt": "The path is highest at an end point, so it has no barrier, to the accuracy of force_tolerance.", "lost_moment": "An atom or the cell lost its initial magnetic moment.", "gap_may_close": "The band gap may be spurious or overestimated because this calculation uses exact exchange with too few k-points."}, "run_times": ["a first look at one charge, with several r²SCAN relaxations side by side, in our DFT code (97 atoms): 823 s on 16 vCPUs (AMD EPYC).", "a stretch of the search, which is many r²SCAN relaxations and elastic bands, in our DFT code, 14 runs (97 atoms): 4,023 to 7,762 s each on 16 vCPUs (AMD EPYC, Intel Xeon).", "r²SCAN single point, in our DFT code, 6 runs (97 atoms): 22 to 49 s each on 16 vCPUs (AMD EPYC, Intel Xeon).", "a stretch of the search, which is many r²SCAN relaxations and elastic bands, in our DFT code, 12 runs (301 atoms): 2,431 to 8,352 s each on 32 vCPUs (AMD EPYC, Intel Xeon).", "r²SCAN single point, at the higher cutoff and on the finer mesh, in our DFT code, 8 runs (301 atoms): 562 to 1,062 s each on 16 vCPUs (AMD EPYC, Intel Xeon).", "r²SCAN single point, at the higher cutoff and on the finer mesh, in our DFT code, 4 runs (301 atoms): 533 to 808 s each on 32 vCPUs (AMD EPYC, Intel Xeon).", "relaxations in r²SCAN and then in HSE06, in our DFT code, 5 runs (97 atoms): 232 to 350 s each on 16 vCPUs (AMD EPYC, Intel Xeon).", "elastic bands in r²SCAN and then in HSE06, with their ends' relaxations, in our DFT code, 3 runs (97 atoms): 1,640 to 2,608 s each on 16 vCPUs (AMD EPYC, Intel Xeon).", "HSE06 single point, in our DFT code, 2 runs (97 atoms): 205 to 289 s each on 16 vCPUs (AMD EPYC, Intel Xeon).", "elastic bands in r²SCAN and then in HSE06, with their ends' relaxations, in our DFT code (97 atoms): 970 s on 32 vCPUs (AMD EPYC)."]}